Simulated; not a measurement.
{"material": "amorphous SiO₂/largely crystalline HfO₂ with an oxide layer of 75% Lu and 25% Nb", "family": "dipole layers between amorphous silica and largely crystalline hafnia", "design": {"dopant": "Lu", "codopant": "Nb", "share": 25}, "added_cations_1e14_per_cm2": {"Lu": 5.44, "Nb": 1.81}, "method": "Learned potentials made this structure. NEP89 quenched the two films, and PET-MAD relaxed them, and then, with every mass set to 25 u, melted the middle of the stack at 5000 K, held it at 3200 K for 4.5 ps, cooled it to 1400 K in 9 ps and then to 100 K, and relaxed it. r²SCAN at 500 eV (PAW, Γ point, dipole correction) then relaxed it for up to 12 steps, towards 0.12 eV/Å. Atoms tagged 0 stayed where the potentials put them, and those tagged 2 moved as one body. The undoped stacks' and crystalline oxides' values were calculated beforehand in the DFT code, with the same PAW files. A threshold shift is the vacuum step of a blank, which is the same stack with a layer of HfO₂, less this stack's.", "check_against_measurements": "This method missed its check: for six elements, differences between mean shifts were 0.32 V off, where 0.25 was allowed and predicting no change gives 0.44. That supports a large change's direction, and not its size. The other quantities are unchecked. No measured shift was compared for Lu. No measured shift was compared for Nb.", "limits": "There is no silicon channel, gate metal or fixed charge, and the layer was put at the interface by hand. The potentials have no explicit long-range electrostatics. PET-MAD's energies favour large dipoles more than r²SCAN's do, so it probably exaggerates differences between layers. The slab's free faces can set its gap. The melt's height is fixed by an assumed volume for each oxide, which the added thickness mostly repeats.", "note": "This is one small glass. Its step scatters from glass to glass by 0.6 to 1.2 V, depending on the layer, so only the mean of many is a prediction. A state's shares are as the DFT code divides it among the atoms, and another division would give other shares.", "zero_of_the_shifts": "The blank only adds HfO₂ to HfO₂, which should shift nothing, yet its vacuum step lies 0.26 ± 0.05 V from that of the stack with no layer, for an unknown cause. So the zero of these shifts is unsure by about that much, and those from the blank were mostly more negative than the measured ones. This layer's mean shift is negative from the blank and positive from the stack with no layer, so the calculation doesn't show which way it moves a threshold.", "threshold_shift_of_all_cells_V": {"mean": -0.088, "standard_error": 0.078, "cells": 126, "mean_from_the_stack_with_no_layer": 0.186}, "r2SCAN": {"vacuum_step_hafnia_less_silica_eV": -0.892, "slab_gap_eV": 3.858, "highest_filled_state_shares": {"O": 0.9, "Si": 0.01, "Hf": 0.03, "Lu": 0.06, "Nb": 0.0}, "lowest_empty_state_shares": {"O": 0.37, "Si": 0.01, "Hf": 0.17, "Lu": 0.01, "Nb": 0.44}, "threshold_shift_V": 0.118, "largest_force_left_eV_per_angstrom": 0.23, "dopants": {"Lu": {"effective_coordination_number": 5.03, "oxygen_bond_angstrom": 2.203, "share_of_its_oxygens_on_Si": 0.46, "share_of_its_oxygens_on_Hf": 0.54}, "Nb": {"effective_coordination_number": 4.41, "oxygen_bond_angstrom": 1.91, "share_of_its_oxygens_on_Si": 0.1, "share_of_its_oxygens_on_Hf": 0.7}}, "Si_O_Si_bridges": 41, "oxygens_on_one_Si": 13, "O_O_bonds": 0}, "structure_from_the_learned_potentials": {"cell_angstrom": [10.5, 10.5, 29.0], "elements": "O O O O O O Si O O O O Si O Si O O O O O O Si Si O O O Si O O Si Si O O Si O O O Si Si O O O Si O Si O Si O O O O O Si Si Si O O Si Si O Si O Si O Si O O O Si O O O Si O O O Hf O O O Hf Hf Hf O O O Hf Hf O O O O O O O O O O O Hf O O Hf O Hf O Hf O O Hf Hf O O Hf O O Hf Hf Hf O O O O O Hf Hf Hf O O O O O O Hf O O O Hf Hf O O Hf Hf O O O O Lu O Nb O O O O O O Nb O Lu O O Lu O Lu Lu Lu O", "tags": "1000110101101101010001000110101111010011010010111001100011011011001000101211222212112122121222211111122121122121211221122221211112122112111222121111111111111111111111", "positions_angstrom": [[2.227, 6.737, 18.057], [0.661, 9.747, 8.08], [6.392, 0.08, 5.815], [7.056, 6.276, 7.705], [7.17, 10.084, 12.7], [5.87, 4.5, 13.897], [3.548, 4.322, 8.327], [4.824, 0.805, 13.007], [1.014, 5.761, 5.457], [1.88, 8.886, 10.156], [3.152, 9.554, 12.226], [2.032, 4.522, 5.756], [3.134, 7.017, 11.43], [6.072, 9.372, 9.781], [0.21, 8.219, 5.962], [8.768, 1.868, 9.292], [8.786, 9.761, 6.805], [3.787, 5.421, 9.466], [6.623, 9.384, 8.229], [3.448, 2.837, 8.974], [7.683, 5.137, 8.636], [3.266, 8.539, 10.969], [4.848, 4.446, 7.357], [6.923, 8.059, 5.879], [3.56, 4.6, 5.104], [10.382, 5.646, 9.236], [3.173, 4.39, 11.793], [0.083, 6.417, 7.868], [1.558, 10.223, 9.325], [8.781, 2.547, 7.829], [7.29, 8.61, 10.553], [9.076, 4.09, 17.973], [3.276, 0.358, 13.168], [2.022, 6.476, 14.83], [0.452, 0.403, 5.701], [9.769, 2.688, 11.479], [10.4, 6.648, 6.258], [6.131, 1.59, 6.382], [0.849, 4.84, 10.108], [9.176, 10.466, 11.094], [1.228, 3.154, 5.307], [0.851, 5.408, 14.738], [7.602, 1.926, 6.941], [0.953, 1.858, 6.268], [8.863, 5.816, 9.667], [5.069, 4.354, 5.75], [6.904, 4.286, 9.722], [4.626, 8.653, 10.051], [5.589, 7.205, 13.972], [2.431, 1.623, 6.877], [10.278, 2.245, 7.322], [9.724, 1.37, 10.527], [6.174, 0.761, 12.1], [3.51, 1.493, 8.07], [5.62, 2.829, 5.43], [5.017, 1.381, 7.536], [8.203, 9.308, 11.71], [6.02, 5.916, 13.167], [8.871, 6.285, 5.772], [3.888, 5.609, 11.097], [0.783, 0.982, 10.06], [7.275, 6.494, 6.113], [5.424, 5.774, 11.638], [8.883, 6.916, 13.401], [2.263, 4.556, 7.368], [8.531, 4.134, 7.697], [5.906, 0.324, 10.516], [10.399, 9.663, 6.634], [6.222, 5.468, 5.358], [3.064, 0.186, 8.879], [10.175, 5.982, 13.681], [7.186, 9.444, 6.694], [7.356, 9.179, 19.602], [4.01, 10.186, 23.884], [9.324, 6.773, 18.251], [9.261, 8.101, 19.81], [9.246, 2.54, 21.882], [7.506, 7.746, 23.838], [7.512, 10.189, 23.886], [5.757, 3.787, 23.466], [5.746, 2.597, 19.688], [7.509, 1.129, 22.361], [7.694, 1.697, 16.524], [9.409, 9.412, 18.143], [4.008, 2.493, 23.833], [0.534, 0.166, 18.697], [4.012, 6.374, 22.36], [9.259, 0.01, 22.072], [3.885, 6.632, 20.19], [4.007, 4.937, 23.892], [0.499, 9.21, 20.153], [2.252, 2.533, 21.881], [0.512, 4.933, 23.896], [9.254, 7.787, 21.881], [5.761, 0.01, 22.069], [4.062, 9.145, 19.643], [5.881, 4.06, 17.998], [2.716, 0.162, 14.688], [2.336, 2.771, 19.723], [2.142, 1.403, 18.231], [7.562, 1.363, 20.121], [5.762, 9.039, 23.458], [5.755, 2.537, 21.878], [4.003, 5.39, 18.409], [7.507, 4.938, 23.896], [9.197, 2.815, 19.808], [8.58, 3.674, 14.868], [0.502, 2.491, 23.837], [9.256, 3.788, 23.471], [7.439, 5.43, 18.521], [5.761, 5.258, 22.076], [7.475, 3.909, 19.976], [7.509, 6.377, 22.366], [2.302, 4.221, 18.188], [7.308, 9.119, 16.794], [2.263, 9.036, 23.459], [0.513, 6.371, 22.364], [7.652, 0.279, 18.114], [0.437, 3.913, 19.795], [2.268, 7.782, 21.874], [7.502, 2.495, 23.839], [4.016, 7.744, 23.832], [9.261, 5.261, 22.084], [2.22, 8.012, 19.718], [4.009, 1.124, 22.359], [0.575, 5.316, 18.305], [0.544, 6.644, 20.125], [5.734, 6.749, 18.394], [0.531, 1.422, 20.294], [0.518, 7.742, 23.831], [4.192, 8.862, 16.63], [2.261, 5.255, 22.074], [9.26, 9.04, 23.464], [1.938, 9.322, 18.063], [7.58, 6.658, 20.227], [0.51, 10.182, 23.889], [2.023, 2.144, 14.944], [5.717, 8.061, 19.872], [3.986, 1.433, 20.214], [2.257, 0.007, 22.07], [0.508, 1.123, 22.363], [2.258, 3.787, 23.466], [9.428, 1.452, 18.296], [5.762, 7.786, 21.874], [7.707, 5.918, 12.765], [1.277, 3.936, 14.02], [1.412, 3.445, 11.901], [4.46, 5.637, 16.429], [8.809, 7.889, 16.562], [0.3, 5.035, 16.246], [7.546, 6.29, 16.634], [3.631, 2.696, 15.797], [0.283, 1.937, 15.896], [2.299, 1.683, 12.836], [6.85, 2.189, 12.112], [9.15, 2.87, 16.302], [0.059, 8.181, 16.118], [5.683, 7.473, 16.046], [8.346, 7.682, 14.704], [5.755, 1.064, 18.253], [7.752, 3.886, 11.626], [4.126, 3.895, 19.844], [2.229, 8.042, 16.187], [5.356, 3.83, 15.79], [3.858, 0.026, 18.015], [9.127, 8.129, 12.327]]}, "structure_after_r2SCAN": {"cell_angstrom": [10.5, 10.5, 29.0], "elements": "O O O O O O Si O O O O Si O Si O O O O O O Si Si O O O Si O O Si Si O O Si O O O Si Si O O O Si O Si O Si O O O O O Si Si Si O O Si Si O Si O Si O Si O O O Si O O O Si O O O Hf O O O Hf Hf Hf O O O Hf Hf O O O O O O O O O O O Hf O O Hf O Hf O Hf O O Hf Hf O O Hf O O Hf Hf Hf O O O O O Hf Hf Hf O O O O O O Hf O O O Hf Hf O O Hf Hf O O O O Lu O Nb O O O O O O Nb O Lu O O Lu O Lu Lu Lu O", "tags": "1000110101101101010001000110101111010011010010111001100011011011001000101211222212112122121222211111122121122121211221122221211112122112111222121111111111111111111111", "positions_angstrom": [[2.315, 6.785, 17.32], [0.661, 9.747, 8.08], [6.392, 0.08, 5.815], [7.056, 6.276, 7.705], [7.459, 9.882, 12.585], [6.131, 4.513, 13.207], [3.548, 4.322, 8.327], [5.048, 0.45, 13.156], [1.014, 5.761, 5.457], [1.86, 8.948, 10.218], [3.206, 9.394, 12.322], [2.032, 4.522, 5.756], [2.985, 6.964, 11.388], [6.048, 9.262, 9.764], [0.21, 8.219, 5.962], [8.789, 1.921, 9.303], [8.786, 9.761, 6.805], [3.62, 5.537, 9.331], [6.623, 9.384, 8.229], [3.448, 2.837, 8.974], [7.683, 5.137, 8.636], [3.235, 8.483, 10.974], [4.848, 4.446, 7.357], [6.923, 8.059, 5.879], [3.56, 4.6, 5.104], [10.368, 5.56, 9.181], [3.277, 4.322, 11.606], [0.083, 6.417, 7.868], [1.568, 10.227, 9.312], [8.781, 2.547, 7.829], [7.284, 8.452, 10.446], [9.127, 4.146, 17.289], [3.45, 0.219, 13.201], [2.117, 6.417, 14.288], [0.452, 0.403, 5.701], [9.871, 2.518, 11.538], [10.4, 6.648, 6.258], [6.131, 1.59, 6.382], [0.804, 4.615, 9.954], [9.229, 10.365, 10.758], [1.228, 3.154, 5.307], [0.979, 5.329, 14.17], [7.602, 1.926, 6.941], [0.953, 1.858, 6.268], [8.885, 5.859, 9.605], [5.069, 4.354, 5.75], [6.991, 4.242, 9.75], [4.574, 8.592, 10.021], [5.742, 7.262, 13.381], [2.431, 1.623, 6.877], [10.278, 2.245, 7.322], [9.773, 1.338, 10.456], [6.34, 0.511, 12.151], [3.51, 1.493, 8.07], [5.62, 2.829, 5.43], [5.017, 1.381, 7.536], [8.36, 9.175, 11.427], [6.192, 5.998, 12.562], [8.871, 6.285, 5.772], [3.828, 5.643, 10.941], [0.865, 1.054, 10.014], [7.275, 6.494, 6.113], [5.388, 5.965, 11.162], [9.109, 6.821, 12.789], [2.263, 4.556, 7.368], [8.531, 4.134, 7.697], [5.934, 0.17, 10.582], [10.399, 9.663, 6.634], [6.222, 5.468, 5.358], [3.064, 0.186, 8.879], [10.349, 5.816, 13.035], [7.186, 9.444, 6.694], [7.408, 9.241, 18.813], [4.078, 10.246, 23.1], [9.437, 6.841, 17.547], [9.323, 8.19, 19.064], [9.314, 2.599, 21.099], [7.574, 7.806, 23.055], [7.58, 10.248, 23.103], [5.825, 3.847, 22.683], [5.8, 2.64, 18.926], [7.576, 1.188, 21.578], [7.611, 2.003, 15.821], [9.468, 9.48, 17.386], [4.075, 2.553, 23.05], [0.575, 0.212, 17.877], [4.08, 6.433, 21.577], [9.327, 0.069, 21.289], [3.965, 6.706, 19.422], [4.074, 4.996, 23.108], [0.569, 9.277, 19.365], [2.32, 2.593, 21.098], [0.58, 4.993, 23.113], [9.322, 7.847, 21.097], [5.829, 0.07, 21.286], [4.125, 9.232, 18.829], [6.01, 4.072, 17.334], [2.796, 0.075, 14.716], [2.395, 2.808, 18.909], [2.122, 1.537, 17.208], [7.62, 1.414, 19.351], [5.829, 9.098, 22.675], [5.823, 2.596, 21.095], [4.07, 5.42, 17.616], [7.575, 4.998, 23.112], [9.243, 2.865, 19.041], [8.671, 3.724, 14.03], [0.57, 2.551, 23.053], [9.324, 3.848, 22.687], [7.513, 5.473, 17.846], [5.828, 5.317, 21.293], [7.554, 3.961, 19.306], [7.577, 6.436, 21.583], [2.347, 4.253, 17.381], [7.408, 9.167, 16.021], [2.331, 9.095, 22.676], [0.581, 6.43, 21.58], [7.682, 0.332, 17.346], [0.515, 3.958, 19.064], [2.336, 7.842, 21.091], [7.569, 2.554, 23.056], [4.084, 7.804, 23.048], [9.328, 5.32, 21.3], [2.319, 8.097, 18.954], [4.077, 1.184, 21.575], [0.645, 5.39, 17.636], [0.636, 6.702, 19.385], [5.809, 6.755, 17.676], [0.654, 1.458, 19.465], [0.585, 7.801, 23.047], [4.34, 8.773, 15.994], [2.328, 5.315, 21.29], [9.328, 9.099, 22.68], [2.018, 9.401, 17.306], [7.665, 6.74, 19.477], [0.578, 10.242, 23.106], [2.166, 2.152, 14.852], [5.742, 8.138, 19.093], [3.991, 1.494, 19.39], [2.325, 0.067, 21.287], [0.576, 1.183, 21.58], [2.326, 3.846, 22.683], [9.431, 1.505, 17.515], [5.83, 7.845, 21.091], [7.844, 5.982, 12.176], [1.485, 3.818, 13.686], [1.599, 3.176, 11.595], [4.658, 5.535, 15.695], [8.936, 7.937, 15.87], [0.254, 5.016, 15.607], [7.687, 6.284, 15.962], [3.985, 2.563, 15.364], [0.173, 1.9, 15.237], [2.571, 1.553, 12.79], [6.947, 1.954, 12.217], [9.191, 2.997, 15.568], [0.175, 8.252, 15.43], [5.833, 7.434, 15.429], [8.534, 7.624, 14.047], [5.812, 1.066, 17.519], [7.854, 3.692, 11.793], [4.165, 3.948, 19.061], [2.335, 8.133, 15.446], [5.689, 3.704, 15.143], [3.922, 0.094, 17.057], [9.464, 8.038, 11.772]]}, "run_times": ["melt and quench of 2 cells with the learned potential PET-MAD, 64 runs (166 atoms): 3,004 to 6,030 s each on 4 vCPUs (AMD EPYC).", "r²SCAN relaxation, 127 runs (166 atoms): 113 to 1,209 s each on 16 vCPUs (AMD EPYC, Intel Xeon).", "HSE06 single point, 4 runs (166 atoms): 428 to 587 s each on 16 vCPUs (AMD EPYC)."]}